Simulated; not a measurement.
{"formula": "NaTlSn2I6", "space_group": "R3", "property": "Mössbauer parameters", "of": {"nucleus": "119Sn"}, "method": {"name": "r²SCAN+rVV10", "program": "dft", "known_error": "In our tests its isomer shifts missed 27 measured ones by 0.12 mm/s on average, and its splittings were typically a quarter off, and too large for tin(II)."}, "notes": ["The parameters are for atoms at rest. Velocities are for the γ ray of 23.87 keV. The splitting has the sign of eQVzz, for the excited level's tabulated quadrupole moment Q of −132 mb (Stone, IAEA, INDC(NDS)-0833, 2021). A site's number counts its element's sites in the structure's order.", "The isomer shift is against CaSnO₃ or SnO₂, from the density at the nucleus by a straight line that is fitted to the measured shifts of 27 sites. How well it ranks similar crystals hasn't been tested.", "Spin–orbit coupling is left out, which can move the gradients at and beside Tl, Sn and I. In our tests it moved some heavy elements' by next to nothing, and Bi's in Bi₂Se₃ by over half.", "The remaining notes are on the crystal's structure and ground state.", "Without spin–orbit coupling, the gap in r²SCAN+rVV10 of a halide of Tl or Pb is typically about 10% too narrow.", "With spin–orbit coupling a gap in r²SCAN+rVV10 is usually too narrow, so it needn't be nearer the real one than the gap without."], "values": {"sites": {"Sn1": {"isomer_shift_mm_per_s": 3.96, "quadrupole_splitting_mm_per_s": -0.02, "Vzz_1e21_V_per_m2": 0.25, "asymmetry": 0, "Vzz_axis": "along c"}, "Sn2": {"isomer_shift_mm_per_s": 3.94, "quadrupole_splitting_mm_per_s": -0.01, "Vzz_1e21_V_per_m2": 0.112, "asymmetry": 0, "Vzz_axis": "along c"}}, "mean_isomer_shift_mm_per_s": 3.95}, "structure": {"cell": {"a": 8.088, "c": 21.996}, "sites": [["Na", "3a", 0, 0, 0], ["Tl", "3a", 0, 0, 0.4926], ["Sn", "3a", 0, 0, 0.1909], ["Sn", "3a", 0, 0, 0.6853], ["I", "9b", 0.0155, 0.3331, 0.266], ["I", "9b", 0.0552, 0.7139, 0.7626]], "relaxed_in": "r²SCAN+rVV10", "starting_structure": "a calculated one from the Alexandria database"}, "ground_state": {"method": "r²SCAN+rVV10", "program": "dft", "energy_above_hull_meV_per_atom": 45, "magnetic_order": "none"}, "notes_on_the_results": {"notes": ["By Löwdin's projections, Sn1's valence shell holds 1.95 s and 1.67 p electrons, of which the p orbital along the axis of Vzz holds 0.56 electrons, and the two across it 0.55 each on average; Sn2's valence shell holds 1.94 s and 1.69 p electrons, of which the p orbital along the axis of Vzz holds 0.56 electrons, and the two across it 0.57 each on average. These counts move charge from anions to cations, so they compare only between sites with like neighbours, and to about 0.03 electron. In our tests an imbalance of under 0.2 electron followed the gradient poorly. In a few test crystals an s electron was worth about +3.6 mm/s of shift, and a p electron −0.4."]}, "run_times": {"this_property": ["r²SCAN+rVV10 single point with electric field gradients (10 atoms, 100 k-points): 60 s on 4 vCPUs (Intel Xeon).", "r²SCAN+rVV10 single point (10 atoms, 100 k-points): 64 s on 4 vCPUs (Intel Xeon).", "Together these used 8.3 vCPU-minutes."]}}